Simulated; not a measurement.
{"formula": "Y4Zr", "space_group": "I4/m", "property": "a calculation that gave no result", "of": {"calculation": "the spins' linear response", "settings": {"transition": "Curie", "functional": "r2SCAN"}}, "method": {"name": "the spins' linear response, for the crystal as relaxed in r²SCAN", "program": "dft"}, "caution": "The crystal's structure or ground state is in some doubt; see the notes after the results.", "structure": {"cell": {"a": 7.855, "c": 4.981}, "sites": [["Y", "8h", 0.2063, 0.3965, 0], ["Zr", "2a", 0, 0, 0]], "relaxed_in": "r²SCAN", "starting_structure": "a calculated one from the Alexandria database"}, "ground_state": {"method": "r²SCAN", "program": "dft", "energy_above_hull_meV_per_atom": 136, "magnetic_order": "ferromagnetic"}, "notes_on_the_results": {"notes": ["The calculation in r²SCAN gave no ordering temperature. The response couldn't be completed, as happens where a moment dies on the finer mesh or the state is unstable, so there are no values.", "The remaining notes are on the crystal's structure and ground state.", "DFT often gives a metal weak moments that the real one lacks, so this one's may not be real.", "Relaxing the crystal in its magnetic order failed or led to another order, so its structure is not its own minimum.", "A distortion to a lower symmetry strains the crystal by up to 1.2% and shifts atoms by up to 0.05 Å, which is averaged out in the structure that is given."]}, "run_times": {"this_calculation": ["r²SCAN single point (20 atoms, 24 k-points, spin-polarised, light settings): 10 s on 16 vCPUs (AMD EPYC).", "r²SCAN single point with exchange couplings, stopped by an error (20 atoms, 200 k-points, spin-polarised): 8.5 min on 32 vCPUs (Intel Xeon).", "Together these used 4.6 vCPU-hours."]}}